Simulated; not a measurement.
{"formula": "Au3Bi5Sb", "space_group": "P31m", "property": "optical response and colour of a metal", "method": {"name": "r²SCAN+rVV10", "program": "dft", "known_error": "In our tests on 21 metals, its reflectance near 633 nm missed the measured one by 4 percentage points in the median, but by 19 to 28 in copper, TiN and AuAl₂, and in an earlier test by 38 in VN."}, "notes": ["The spectrum is that of independent particles, without local fields or spin–orbit coupling. The free electrons' damping isn't calculated, but taken as 0.1 eV. The transitions between bands are smeared by 0.1 eV, and their lifetimes, which would smooth peaks and dips, are left out.", "A reflectance is a flat surface's at normal incidence, and the colour is that of its mirror reflection in daylight. They and ε are means over polarisations. The film is free-standing and has that mean ε, and the sunlight is AM1.5G. The sphere is far smaller than the wavelength, and a value for a range is a mean over photon energy.", "r²SCAN+rVV10 puts the filled d bands of Au too high, so any transitions from them begin too low, in a true metal by some tenths of an eV.", "The lowest plasmon is taken as the first energy at which ε₁ rises through zero with an ε₂ under 2, or under 5 if that zero is sharp. The strongest peak of energy loss can lie far higher. Over 8 eV ε₁ often grazes zero, so the plasmon can be many eV wide, and another zero could have counted. Its energy hasn't been tested against measurement."], "caution": "The crystal's structure or ground state is in some doubt; see the notes after the results.", "structure": {"cell": {"a": 7.365, "c": 5.249}, "sites": [["Au", "3c", 0.3264, 0, 0], ["Bi", "2b", "1/3", "2/3", 0.2683], ["Bi", "3c", 0.6614, 0, 0.7205], ["Sb", "1a", 0, 0, 0.2588]], "relaxed_in": "r²SCAN+rVV10", "starting_structure": "a calculated one, made by putting other elements into a structure from the Materials Project or the Crystallography Open Database and relaxing it with the learned potential PET-OMat"}, "values": {"unscreened_plasma_energy_of_free_electrons_eV": 6.89, "least_unscreened_plasma_energy_over_polarisations_eV": 6.2, "polarisation_of_plasmon_and_onset": "across c", "lowest_plasmon_eV": 10.81, "interband_onset_eV": null, "reflectance_percent": {"450 nm": 83, "550 nm": 83, "633 nm": 80, "650 nm": 81}, "permittivity_at_633_nm": {"ε1": -27, "ε2": 23}, "interband_ε2": {"0.5 eV": 70, "0.75 eV": 80, "1 eV": 81, "1.25 eV": 63, "1.5 eV": 36, "2 eV": 22, "3 eV": 5.8, "5 eV": 3.3}, "plasmonic_quality_−ε1/ε2_at_633_nm": 1.2, "colour_CIELAB": {"L*": 93, "a*": -1, "b*": 0, "C*": 1}, "sunlight_absorbed_by_an_opaque_piece_percent": 17, "daylight_through_a_10_nm_film_percent": 16, "width_of_hyperbolic_range_eV": 0.0, "absorption_of_a_small_sphere_in_water_um2_per_um3": {"400 to 700 nm": 7.7, "700 to 1350 nm": 1.6}, "mean_interband_ε2_from_800_to_2500_nm": 68}, "ground_state": {"method": "r²SCAN+rVV10", "program": "dft", "energy_above_hull_meV_per_atom": 19, "magnetic_order": "none"}, "notes_on_the_results": {"notes": ["The free electrons' plasma energy is 6.89 eV (7.2 across c and 6.2 along c). The plasmon is given for light polarised across c, where the crystal conducts best. With the transitions between bands, the lowest plasmon lies at 10.81 eV, where that polarisation's ε₁ rises through zero and ε₂, with the free electrons' part, is 1.4.", "Up to 8 eV, the mean ε₂ of the transitions between bands has a local peak of 4.5 at 6.3 eV. For light polarised across c, the ε₂ of the transitions between bands is already over 1 at 0.3 eV, the lowest energy that is looked at, so no onset is given. A clear window, in which it stays under 1 just above the plasmon, is looked for only where the plasmon lies under 5 eV.", "At 633 nm, depending on the polarisation, it reflects 81% across c and 79% along c, a contrast of 2 points.", "Between 0.5 and 5 eV, a small sphere of it in water absorbs with its most prominent peak at 4.64 eV, where its cross-section for each volume is 176 μm² per μm³ and ε is −3.6 + 2.4i for the polarisation that absorbs most. The sphere's plasmon needs ε₁ near −3.5 and a small ε₂.", "The remaining notes are on the crystal's structure and ground state.", "The crystal's relaxation moved far from the starting structure."]}, "run_times": {"this_property": ["r²SCAN+rVV10 single point with independent-particle optics (9 atoms, 324 k-points, 143 bands, k·p interpolation between the k-points): 2.7 min on 4 vCPUs (AMD EPYC)."]}}